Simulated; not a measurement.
{"formula": "Cu2O(SO4)", "space_group": "C2/m", "property": "relaxed structure and ground state", "method": {"name": "r²SCAN", "program": "dft", "in_general": "The crystal is relaxed with density functional theory in a plane-wave PAW code, using r²SCAN, a meta-GGA functional, with spin. DFT starts from a learned potential's guess (PET-MAD or PET-OMat) where that lies near the starting structure, and from the starting structure too where the guess goes far. A few collinear magnetic orders are tried wherever a moment survives, and the relaxation keeps the starting symmetry unless such an order lowers it. All this is at 0 K, for perfectly ordered crystals, without zero-point energy, spin–orbit coupling, a Hubbard U or long-range dispersion forces."}, "structure": {"cell": {"a": 9.352, "b": 6.302, "c": 7.67, "beta": 122.55}, "sites": [["Cu", "4e", 0.25, 0.25, 0], ["Cu", "4i", 0.0723, 0, 0.2183], ["S", "4i", 0.4014, 0, 0.6842], ["O", "4i", 0.1505, 0, 0.0214], ["O", "4i", 0.2975, 0, 0.4571], ["O", "4i", 0.3012, 0, 0.7782], ["O", "8j", 0.0137, 0.3076, 0.7494]], "relaxed_in": "r²SCAN", "starting_structure": "a measured one from the Crystallography Open Database", "before_relaxation": {"space_group": "C2/m", "cell": {"a": 9.37, "b": 6.319, "c": 7.639, "beta": 122.34}, "sites": [["Cu", "4e", 0.25, 0.25, 0], ["Cu", "4i", 0.0721, 0, 0.2182], ["S", "4i", 0.3976, 0, 0.6843], ["O", "4i", 0.1514, 0, 0.0217], ["O", "4i", 0.2947, 0, 0.4593], ["O", "4i", 0.2962, 0, 0.7768], ["O", "8j", 0.0084, 0.3094, 0.7502]]}}, "values": {"volume_Å3_per_atom": 11.91, "density_g_per_cm3": 4.17, "formation_energy_eV_per_atom": -1.09, "cohesive_energy_eV_per_atom": 4.21, "band_gap_eV": 1.1, "least_direct_gap_eV": 1.12, "magnetic_order": "antiferromagnetic", "net_spin_moment_μB_per_formula_unit": 0.0, "largest_atomic_spin_moment_μB": 0.65}, "measured": ["Measured at an unlisted temperature: a = 9.370 Å, b = 6.319 Å, c = 7.639 Å and β = 122.34° (Effenberger, Monatshefte für Chemie - Chemical Monthly, 1985; COD 9009694). The relaxed volume is 0.3% smaller. In the measured cell, the relaxed fractional coordinates put every atom within 0.06 Å of its measured place."], "notes_on_the_results": {"notes": ["Relaxed Cu₂O(SO₄): space group C2/m, 16 atoms in the primitive cell, 11.91 Å³ per atom, 4.17 g/cm³", "Neighbours: Cu1 has 6 O (2 at 1.88, 2 at 2.03 and 2 at 2.55 Å) [CuO₆ octahedron, uneven bonds, angles 80 to 100°]. Cu2 has 5 O at 1.90 to 2.16 Å [distorted CuO₅ trigonal bipyramid]. S has 4 O (1 at 1.46, 1 at 1.47 and 2 at 1.50 Å). O1 has 4 Cu (2 at 1.88, 1 at 1.90 and 1 at 2.00 Å). O2 has 1 S at 1.47 Å and 1 Cu at 1.91 Å (S–O–Cu 145°). O3 has 1 S at 1.46 Å and 2 Cu at 2.55 Å. O4 has 1 S at 1.50 Å and 2 Cu at 2.03 and 2.16 Å. The shortest Cu–Cu distance is 2.86 Å.", "Formation energy: −1.090 eV per atom, from fcc Cu (space group Fm-3m), orthorhombic S₈ (space group Fddd) and O₂ molecules.", "Cohesive energy: 4.21 eV per atom, from free atoms. The elements' own are Cu 3.89, S 2.95, O 2.84. The calculated values leave out spin–orbit coupling, which hardly changes the cohesive energy of this crystal. That estimate has only the changes in the elements' own cohesive energies.", "Magnetism: antiferromagnetic, with no net moment. Spins are parallel out to 2.86 Å, and opposed in half of the Cu1–Cu2 pairs at 2.99 Å and in all of the Cu1–Cu1 pairs at 3.15 Å. The spins form (010) layers 1.6 Å apart, two up and two down. The moments within atomic spheres, whose radii are about 0.4 of each atom's shortest bond and so grow with it, are Cu1 ±0.64; Cu2 ±0.65; O1 ±0.20; O4 ±0.05 and ±0.02 μB.", "This is the lowest state found from 15 collinear starts. On the structure relaxed from parallel spins, rougher runs with fewer k-points give the states these energies in meV per Cu, by the share of pairs that are opposed: this order (none of Cu2–Cu2 at 2.88 Å, half of Cu1–Cu2 at 2.97 Å, none of Cu1–Cu1 at 4.68 Å and all of Cu2–Cu2 at 4.93 Å), −8.4; none of Cu2–Cu2 at 2.88 Å, half of Cu1–Cu2 at 2.97 Å, none of Cu1–Cu1 at 4.68 Å and none of Cu2–Cu2 at 4.93 Å, −8.4; none of Cu2–Cu2 at 2.88 Å, half of Cu1–Cu2 at 2.97 Å, all of Cu1–Cu1 at 4.68 Å and none of Cu2–Cu2 at 4.93 Å, −7.0; all of Cu2–Cu2 at 2.88 Å, half of Cu1–Cu2 at 2.97 Å, all of Cu1–Cu1 at 4.68 Å and none of Cu2–Cu2 at 4.93 Å, −3.6; parallel, 0. With each relaxed and with the full k-points, this state lies 11.7 meV per Cu below parallel spins. The list leaves out further states, from −5.6 up.", "This order shifts atoms by up to 0.02 Å, which is averaged out in the structure above. Before that averaging, Cu1 has 6 O (4 at 1.88 to 2.05 and 2 at 2.53 to 2.56 Å).", "Band gap (r²SCAN): 1.10 eV, indirect. The least direct gap is 1.12 eV. That is in the zone of the magnetic cell, which is twice as large as the crystal's primitive cell and folds its bands."]}, "run_times": {"this_calculation": ["r²SCAN single point, 7 runs (16 atoms): from 12 s (60 k-points, light settings) to 27 s (60 k-points, spin-polarised, light settings) on 4 vCPUs (Intel Xeon), summing to 2.1 min.", "r²SCAN single point, 15 runs (spin-polarised): from 5 s (32 atoms, 36 k-points, light settings) to 20 s (32 atoms, 96 k-points) on 16 vCPUs, summing to 2.4 min.", "r²SCAN relaxation, 3 runs (spin-polarised): from 16 s (32 atoms, 24 k-points, 7 steps) to 20 s (16 atoms, 100 k-points, 8 steps) on 16 vCPUs, summing to 53 s.", "r²SCAN single point with band energies, 2 runs (32 atoms, 96 k-points, spin-polarised): 44 s (bands at 47 k-points) and 88 s (bands at 85 k-points) on 16 vCPUs.", "Together these used 96 vCPU-minutes."]}}